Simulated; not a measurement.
{"series": "Sr through openings in graphene", "what_changes": "the opening", "about": "These values are gathered from the members' own records, and the series may have further members that aren't given here. A pair of members is compared in the methods that have both. The methods disagree on it if two put it in opposite orders, each by more than any stated margin, and it's otherwise too close to tell if one is within that margin. Signs are counted likewise. A percentage is null where the mean size is within the margin. Agreement between methods doesn't show that they're right.", "quantities": [{"quantity": "the barrier for one neutral atom to pass through, from where it lands on the upper face (0 where it falls into the opening; a low one can hide a deep trap, as it leaves out the energy to get away), in eV"}, {"quantity": "the atom's binding energy in the deepest minimum that was found at the opening with the sheet's atoms in their places, from the free atom (positive where it binds), in eV", "methods_and_checks": ["Plane-wave PAW DFT in our DFT code, on a neutral, free-standing sheet. r²SCAN+rVV10 (in TaS₂ and NbS₂, rev-vdW-DF2) relaxed the minima and paths, which the learned potential PET-MAD-S 1.6 proposed, and the other functionals are single points at its structures. The barriers are unchecked, as we found no measured one for a metal's passage through a known opening. Against related measurements, mostly on supported sheets or bulk crystals, r²SCAN+rVV10 missed two of our marks. Taking a top under the free atom's energy plus 0.3 eV as passable, it gave 4 of 5 reported outcomes (3 of them inferred with DFT's help), but not the only one that was blocked, Au at bilayer silica. For K on graphene it gave a binding 46% (0.46 eV) stronger, and a height just over 7% lower, than those on graphite, against marks of 25% and 7%. It met our marks on 6 bond lengths in graphene's holes (1.2% off on average; 4 are EXAFS fits of N-doped carbon powders) and on adatoms' sites and magnetism (5 of 6 right, but not Co's site). The search can miss a lower path or minimum. A second one, with other random starts and twice the effort, moved 5 of 58 random cases' barriers by over 0.1 eV: one down by 0.4 eV (53%), and four up by 8 to 14%. Another learned potential led DFT to a barrier over 0.1 eV lower in 2 of 27 (by 4 to 5%), and to such a deeper minimum in 1 of 28 (by 7% of its binding). Cells about twice as large moved 10 barriers by 0.05 eV on average (1.5% of their mean, but 45% of the smallest), and their binding energies by up to 7%, though the cases that depend most on the k-mesh weren't among them. In 4 cases VASP, on the same structures, differed by up to 0.02 eV in the barrier (at most 8%) and up to 0.13 eV in the binding energy (29% of that one)."], "members": [{"member": "a 21.8° tilt boundary of pentagons and heptagons", "r²SCAN+rVV10": 2.1, "HSE06+rVV10": 1.91, "rev-vdW-DF2": 1.6, "RPBE": 1.04}, {"member": "a Stone–Wales defect", "r²SCAN+rVV10": 2.4, "HSE06+rVV10": 2.22, "rev-vdW-DF2": 1.98, "RPBE": 1.4}, {"member": "no defect", "note": "The finer k-mesh moved r²SCAN+rVV10's binding energy from 1.05 to 1.25 eV, so it probably depends on the cell's size too.", "r²SCAN+rVV10": 1.25, "HSE06+rVV10": 1.01, "rev-vdW-DF2": 0.93, "RPBE": 0.36}, {"member": "a single C vacancy", "r²SCAN+rVV10": 3.53, "HSE06+rVV10": 3.5, "rev-vdW-DF2": 3.39, "RPBE": 2.97}, {"member": "a single C vacancy whose 3 rim atoms are replaced by N", "r²SCAN+rVV10": 4.91, "HSE06+rVV10": 4.69, "rev-vdW-DF2": 4.44, "RPBE": 3.77}, {"member": "a divacancy", "r²SCAN+rVV10": 3.33, "HSE06+rVV10": 3.22, "rev-vdW-DF2": 2.79, "RPBE": 2.25}, {"member": "a divacancy rebuilt as three pentagons and three heptagons", "r²SCAN+rVV10": 3.38, "HSE06+rVV10": 3.35, "rev-vdW-DF2": 2.79, "RPBE": 2.24}, {"member": "a divacancy whose 4 rim atoms are replaced by N", "r²SCAN+rVV10": 6.09, "HSE06+rVV10": 5.81, "rev-vdW-DF2": 5.55, "RPBE": 4.79}, {"member": "a divacancy whose 4 rim atoms are replaced by N and O in turn", "r²SCAN+rVV10": 4.04, "HSE06+rVV10": 3.78, "rev-vdW-DF2": 3.49, "RPBE": 2.7}, {"member": "a divacancy whose 4 rim atoms are replaced by O", "note": "In its deepest minimum the guest has opened a bond of the sheet, and pushed one O 2.0 Å from its site. That minimum still counts, as each atom keeps at least half of its bonds.", "r²SCAN+rVV10": 2.66, "HSE06+rVV10": 2.22, "rev-vdW-DF2": 2.16, "RPBE": 1.58}, {"member": "a divacancy whose 4 rim atoms each carry one H", "r²SCAN+rVV10": 1.64, "HSE06+rVV10": 1.39, "rev-vdW-DF2": 1.25, "RPBE": 0.69}, {"member": "a trivacancy", "note": "At the top an electronic state lies 0.08 eV under the one that the band followed. Its energy is given, though the structure isn't that state's own saddle.", "r²SCAN+rVV10": 4.64, "HSE06+rVV10": 4.57, "rev-vdW-DF2": 4.23, "RPBE": 3.6}, {"member": "a four-atom hole (one C and its three neighbours)", "r²SCAN+rVV10": 4.39, "HSE06+rVV10": 4.27, "rev-vdW-DF2": 3.69, "RPBE": 3.07}, {"member": "a four-atom hole (one C and its three neighbours) whose 6 rim atoms each carry one H", "r²SCAN+rVV10": 2.55, "HSE06+rVV10": 2.31, "rev-vdW-DF2": 2.22, "RPBE": 1.65}, {"member": "a six-atom hole (one ring)", "r²SCAN+rVV10": 6.49, "HSE06+rVV10": 6.44, "rev-vdW-DF2": 6.78, "RPBE": 6.12}, {"member": "a six-atom hole (one ring) whose 6 rim atoms are replaced by N", "r²SCAN+rVV10": 7.91, "HSE06+rVV10": 7.4, "rev-vdW-DF2": 7.35, "RPBE": 6.71}, {"member": "a six-atom hole (one ring) whose 6 rim atoms are replaced by O", "r²SCAN+rVV10": 2.55, "HSE06+rVV10": 2.06, "rev-vdW-DF2": 2.19, "RPBE": 1.46}, {"member": "a six-atom hole (one ring) whose 6 rim atoms each carry one F", "note": "In r²SCAN+rVV10 a minimum with an atom of the sheet out of its place lies 2.47 eV deeper.", "r²SCAN+rVV10": 1.77, "HSE06+rVV10": 1.15, "rev-vdW-DF2": 1.32, "RPBE": 0.54}, {"member": "a six-atom hole (one ring) whose 6 rim atoms each carry one H", "r²SCAN+rVV10": 1.23, "HSE06+rVV10": 1.0, "rev-vdW-DF2": 1.01, "RPBE": 0.47}], "agreement": {"margin": 0.1, "all methods": {"on_each_member's_sign": {"agree": 19, "disagree": 0}, "on_each_pair's_order": {"agree": 159, "disagree": 3, "too_close_to_tell": 9}}, "HSE06+rVV10 against r²SCAN+rVV10": {"on_each_member's_sign": {"agree": 19, "disagree": 0}, "on_each_pair's_order": {"agree": 163, "too_close_to_tell": 6}, "mean_difference": -0.24, "mean_absolute_difference_as_percent_of_the_mean_size": 6.8, "mean_absolute_difference_in_changes_between_members_as_percent_of_their_mean_size": 9.0}, "rev-vdW-DF2 against r²SCAN+rVV10": {"on_each_member's_sign": {"agree": 19, "disagree": 0}, "on_each_pair's_order": {"agree": 164, "disagree": 0, "too_close_to_tell": 7}, "mean_difference": -0.405, "mean_absolute_difference_as_percent_of_the_mean_size": 12.4, "mean_absolute_difference_in_changes_between_members_as_percent_of_their_mean_size": 10.3}, "RPBE against r²SCAN+rVV10": {"on_each_member's_sign": {"agree": 19, "disagree": 0}, "on_each_pair's_order": {"agree": 162, "too_close_to_tell": 7}, "mean_difference": -1.02, "mean_absolute_difference_as_percent_of_the_mean_size": 29.1, "mean_absolute_difference_in_changes_between_members_as_percent_of_their_mean_size": 13.0}}}]}